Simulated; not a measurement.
{"formula": "Na3GaNp3S8", "space_group": "R-3m", "property": "band gap", "method": {"name": "HSE06, without phonons or spin–orbit coupling", "program": "The DFT code, with its own PAW data", "known_error": "We have no test on such magnets, and in our tests on four magnetic dioxides of actinides HSE06 missed the measured gap by 0.3 eV on average."}, "notes": ["HSE06 with spin–orbit coupling isn't set up here for magnets.", "Spin–orbit coupling, which is left out, splits a partly filled f shell, and may change this gap markedly.", "The remaining notes are on the crystal's structure and ground state.", "A partly filled 5f shell has several states in r²SCAN, and a calculation can end in one that is up to 0.1 eV per atom above the lowest, with another gap and another ranking of the magnetic orders.", "The ground state's moments on neptunium are the spins alone, without the orbital moments that spin–orbit coupling brings. The real moments on neptunium, and their order, may be quite different, or they may vanish.", "r²SCAN puts the filled 5f levels of neptunium too high and the empty ones too low, which can close a gap, and then makes its magnetic order unreliable.", "r²SCAN can give a metal moments that are too large, or that the real one lacks, and can choose the wrong order."], "caution": "The crystal's structure or ground state is in some doubt; see the notes after the results.", "values": {"band_gap_eV": 0.15, "gap_type": null, "least_direct_gap_eV": null, "band_gap_with_spin_orbit_eV": null}, "structure": {"cell": {"a": 7.954, "c": 19.855}, "sites": [["Na", "9d", 0.5, 0, 0.5], ["Ga", "3a", 0, 0, 0], ["Np", "9e", 0.5, 0, 0], ["S", "6c", 0, 0, 0.256], ["S", "18h", 0.1535, 0.8465, 0.071]], "relaxed_in": "r²SCAN", "starting_structure": "a calculated one from the Alexandria database"}, "ground_state": {"method": "r²SCAN", "program": "dft", "energy_above_hull_meV_per_atom": 89, "band_gap_eV": 0.0, "band_gap_with_spin_orbit_eV": 0.0, "magnetic_order": "ferromagnetic", "kind_of_order_is_decided_in_this_method": false}, "notes_on_the_results": {"notes": ["By itself the majority spin has a gap of 0.15 eV, and the minority spin one of 2.19.", "The band edges were sought over the whole zone, but the least direct gap wasn't.", "HSE06's state is the lowest that the DFT code found in a search among other orbitals, spin states and valences, in the ground state's cell and magnetic order.", "It lies 5.7 meV per atom below the state that HSE06 reaches without a search, which has no gap.", "Atoms of Np whose moments are alike in size in r²SCAN, at about 3.42 μB, have from 3.22 to 3.71 μB in it.", "Its electrons have less symmetry than the structure, which wasn't relaxed in that state.", "A distortion would probably widen the gap.", "The search can miss a lower state, and doesn't try orders of the charges or orbitals that need a larger cell.", "The gap is from a k-mesh of 50 points, and is 1% narrower on one of 182.", "The remaining notes are on the crystal's structure and ground state.", "The magnetic order is undecided, since the lowest states are too close to rank with confidence."]}, "run_times": {"this_property": ["HSE06 single point (15 atoms, 50 k-points, spin-polarised): 2.0 min on 16 vCPUs (Intel Xeon).", "HSE06 search for a lower state of the electrons (15 atoms, 50 k-points, spin-polarised): 31 min on 16 vCPUs (Intel Xeon).", "HSE06 single point with a search for the band edges (15 atoms, 50 k-points, spin-polarised): 1.9 min on 16 vCPUs (Intel Xeon).", "HSE06 single point with a search for the band edges, on a denser k-mesh (15 atoms, 182 k-points, spin-polarised): 9.1 min on 16 vCPUs (Intel Xeon).", "Together these used 12 vCPU-hours."]}}